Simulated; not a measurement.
{"formula": "PtAgB", "space_group": "R-3m", "property": "orbital make-up of the electronic states", "method": {"name": "r²SCAN, with Löwdin's projections of the states", "program": "our DFT code", "known_error": "In our tests on 61 crystals, our DFT code and VASP agreed within 0.05 eV on a centre and 1 point on a share nine times in ten, but another choice of orbitals often changes a share by 10 to 60% of itself, and typically moves a centre by 0.1 eV, or by 0.3 for an early metal's d and 0.7 for a metal's p."}, "notes": ["Our DFT code projects the states on free atoms' orbitals, made orthogonal by Löwdin's method, and our own script averages over energy, so counts and shares are approximate.", "A shell's centre is the mean energy of the middle 80% of its filled states, over all its element's atoms, and its marks are the means around their 10% and 90% points. Its count includes its share of the bonds, so a formally empty shell has one too.", "Energies are from the Fermi level, and states are counted down to −12 eV, or −17 for B 2p. A shell may have gaps between its marks, so its centre is a mean and needn't be a level. Weight in a distant band can pull a mark far out, and the centre too.", "Densities of states are of both spins, and are converged to about 5%, except beside narrow peaks and in dips. Those at the Fermi level are averaged over about 0.1 eV, so beside a steep edge they take in its tail.", "These states are calculated without spin–orbit coupling, which would split Pt 5d."], "caution": "Some of these results are doubtful; see the notes after them.", "structure": {"cell": {"a": 3.096, "c": 29.99}, "sites": [["Pt", "6c", 0, 0, 0.1123], ["Ag", "6c", 0, 0, 0.3709], ["B", "6c", 0, 0, 0.1837]], "relaxed_in": "r²SCAN", "starting_structure": "a calculated one from the Alexandria database"}, "values": {"filled_shells": {"Pt 5d": {"electrons_per_atom": 8.8, "centre_eV": -4.72, "lower_mark_eV": -7.6, "upper_mark_eV": -2.1}, "Ag 4d": {"electrons_per_atom": 9.9, "centre_eV": -4.79, "lower_mark_eV": -6.0, "upper_mark_eV": -3.5}, "B 2p": {"electrons_per_atom": 2.4, "centre_eV": -6.14, "lower_mark_eV": -10.5, "upper_mark_eV": -1.5}}, "states_at_the_fermi_level_per_eV_per_atom": 0.11, "mean_states_per_eV_per_atom_in_ranges_from_the_fermi_level": {"−1.5 to 0 eV": 0.21, "−0.3 to 0 eV": 0.071, "0 to 0.3 eV": 0.21, "0 to 1.5 eV": 0.25}, "shares_at_the_fermi_level_percent": {"Pt 5d": 17, "B 2p": 13, "Ag 4d": 4, "the rest": 65}, "states_at_the_fermi_level_per_eV_per_atom_of_its_element": {"Pt 5d": 0.058, "Ag 4d": 0.014, "B 2p": 0.044}}, "ground_state": {"method": "r²SCAN", "program": "our DFT code", "energy_above_hull_meV_per_atom": 31, "magnetic_order": "none"}, "notes_on_the_results": {"notes": ["Within 1.5 eV of the Fermi level the density of states, per eV and atom and averaged over about 0.1 eV, is highest (0.37) at +0.65 eV. It stays above half of that from +0.12 to +1.13 eV. Within 1.5 eV of the Fermi level it is lowest (0.067) at −0.25 eV.", "The rest of the states lies in shells that aren't named, such as most elements' outer s, or in no orbital, as between the atoms. At the Fermi level it is so large that the named shells are a poor description. Most metals' empty p shells aren't projected on, so their neighbours' counts and shares take in part of that weight."]}, "run_times": {"this_property": ["Our DFT code, r²SCAN single point with density of states (6 atoms, 13×13×13 k-mesh, 24×24×24 k-mesh for the density of states): 26 s on 16 vCPUs (AMD EPYC)."]}}